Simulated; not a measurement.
{"formula": "HgGa2Se4", "space_group": "I-4", "property": "relaxed structure and ground state", "method": {"name": "vdW-DF3-opt2", "program": "VASP 6.6.1", "in_general": "The crystal is relaxed with density functional theory in VASP, a plane-wave PAW code, using vdW-DF3-opt2, a nonlocal van der Waals functional, with spin. DFT starts from a learned potential's guess (PET-MAD or PET-OMat) where that lies near the starting structure, and from the starting structure too where the guess goes far. A few collinear magnetic orders are tried wherever a moment survives, and the relaxation keeps the starting symmetry unless such an order lowers it. All this is at 0 K, for perfectly ordered crystals, without zero-point energy, spin–orbit coupling or a Hubbard U. VASP gives the energies, forces and stresses, and our own optimiser moves the atoms and the cell, with the stress corrected for the finite cutoff."}, "structure": {"cell": {"a": 5.762, "c": 10.89}, "sites": [["Hg", "2a", 0, 0, 0], ["Ga", "2b", 0, 0, 0.5], ["Ga", "2c", 0, 0.5, 0.25], ["Se", "8g", 0.2182, 0.2456, 0.642]], "relaxed_in": "vdW-DF3-opt2", "starting_structure": "a calculated one from the Materials Project", "before_relaxation": {"space_group": "I-4", "cell": {"a": 5.803, "c": 10.873}, "sites": [["Hg", "2a", 0, 0, 0], ["Ga", "2b", 0, 0, 0.5], ["Ga", "2c", 0, 0.5, 0.25], ["Se", "8g", 0.225, 0.237, 0.6388]]}}, "values": {"volume_Å3_per_atom": 25.83, "density_g_per_cm3": 6.02, "formation_energy_eV_per_atom": -0.467, "band_gap_eV": 0.79, "least_direct_gap_eV": 0.79, "magnetic_order": "none"}, "notes_on_the_results": {"notes": ["Relaxed HgGa₂Se₄: space group I-4, 7 atoms in the primitive cell, 25.83 Å³ per atom, 6.02 g/cm³", "Neighbours: Hg has 4 Se at 2.68 Å [HgSe₄ tetrahedron]. Ga1 has 4 Se at 2.44 Å [GaSe₄ tetrahedron, angles 102 to 114°]. Ga2 has 4 Se at 2.45 Å [GaSe₄ tetrahedron, angles 103 to 123°]. Se has 2 Ga at 2.44 and 2.45 Å and 1 Hg at 2.68 Å. The shortest Hg–Ga distance is 3.96 Å and Ga–Ga 3.96 Å.", "Formation energy: −0.467 eV per atom, from bcc Hg (space group Im-3m; vdW-DF3-opt2 puts this form 17 meV per atom lower than α-Hg), α-Ga (space group Cmce) and trigonal Se (space group P3_121).", "Magnetism: no moments survive from a start with parallel spins.", "Band gap (vdW-DF3-opt2): 0.79 eV, direct, at Γ."]}, "run_times": {"this_calculation": ["VASP, vdW-DF3-opt2 single point, 3 runs (7 atoms): from 36 s (32 k-points, spin-polarised, light settings) to 42 s (5×5×5 k-mesh) on 16 vCPUs (AMD EPYC), summing to 1.9 min.", "The learned potential PET-OMat, finite-difference Hessian to precondition DFT's relaxation (7 atoms): 6 s on 4 vCPUs (AMD EPYC).", "VASP, vdW-DF3-opt2 relaxation (7 atoms, 4×4×4 k-mesh, 3 steps): 81 s on 16 vCPUs (Intel Xeon).", "VASP, vdW-DF3-opt2 single point with band energies (7 atoms, 5×5×5 k-mesh, bands at 100 k-points): 90 s on 16 vCPUs (AMD EPYC).", "Together these used 77 vCPU-minutes."]}}